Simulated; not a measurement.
{"formula": "Mg6AuIn2", "space_group": "P-62m", "property": "Mössbauer parameters", "of": {"nucleus": "197Au"}, "method": {"name": "r²SCAN", "program": "dft", "known_error": "Those of linear gold(I) were 11 to 38% too small, and those of square-planar gold(III) up to 1.9 mm/s off, most of all where the measured one is near zero."}, "notes": ["Spin–orbit coupling is left out, which can move the gradients at and beside Au and In. In our tests it moved some heavy elements' by next to nothing, and Bi's in Bi₂Se₃ by over half.", "The line was fitted to shifts from −1.47 to +2.45 mm/s, so one outside that range may be further off."], "structure": {"cell": {"a": 8.06, "c": 3.438}, "sites": [["Mg", "3f", 0.3663, 0, 0], ["Mg", "3g", 0.7362, 0, 0.5], ["Au", "1a", 0, 0, 0], ["In", "2d", "1/3", "2/3", 0.5]], "relaxed_in": "r²SCAN", "starting_structure": "a calculated one from the Alexandria database"}, "values": {"sites": {"Au": {"isomer_shift_mm_per_s": null, "quadrupole_splitting_mm_per_s": 1.86, "Vzz_1e21_V_per_m2": 17.5, "asymmetry": 0, "Vzz_axis": "along c"}}}, "ground_state": {"method": "r²SCAN", "program": "dft", "energy_above_hull_meV_per_atom": 0, "magnetic_order": "none"}, "notes_on_the_results": {"notes": ["The parameters are for atoms at rest. Velocities are for the γ ray of 77.3 keV. The splitting has the sign of eQVzz, for the ground level's tabulated quadrupole moment Q of +547 mb (Stone, IAEA, INDC(NDS)-0833, 2021).", "At Au the isomer shift comes out as +5.25 mm/s.", "At Au, a coarser mesh of k-points changes the quadrupole splitting by 0.11 mm/s.", "By Löwdin's projections in the DFT code, Au's d orbitals hold 9.82 electrons, and dxy + dx²−y² − (dxz + dyz)/2 − dz² is −0.03, with z along the axis of Vzz. These counts move charge from anions to cations, so they compare only between sites with like neighbours, and to about 0.03 electron. A positive imbalance makes Vzz more positive, but uneven p orbitals, which aren't counted, often outweigh it.", "The isomer shift is against a source in Pt, from the density at the nucleus by a straight line that is fitted to the measured shifts of 12 sites. It misses those by nearly a fifth of their range, so the shift isn't given as a value."]}, "run_times": {"this_property": ["r²SCAN single point with electric field gradients (9 atoms, 2,400 k-points): 1.7 min on 4 vCPUs (Intel Xeon).", "r²SCAN single point with electric field gradients on a coarser k-mesh as a check (9 atoms, 1,216 k-points): 73 s on 4 vCPUs (Intel Xeon).", "r²SCAN single point (9 atoms, 504 k-points): 34 s on 4 vCPUs (AMD EPYC).", "Together these used 14 vCPU-minutes."]}}